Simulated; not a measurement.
{"formula": "Ca3Nb4O12F2", "space_group": "R-3m", "property": "large polarons", "method": {"name": "r²SCAN, by Fröhlich's model and Feynman's solution of it, from the band masses, the Born charges and the vibrations at Γ", "program": "dft", "known_error": "In our tests on six simple semiconductors and halides, the electrons' coupling lay within 20% of the value that follows from measurements in five (listed by Devreese, arXiv:cond-mat/0004497) and was half of it in CuCl (whose measured phonon we took from memory), and holes, edges of d or f bands and compounds of Pb, Bi or Po weren't tested."}, "notes": ["The remaining notes are on the crystal's structure and ground state.", "In a wide-gap oxide of Ti, V, Nb, Ta, Mo or W, the gap in r²SCAN is typically 0 to 15% below the measured edge of absorption, by our tests."], "caution": "Some of these results are doubtful; see the notes after them.", "values": {"electron_frohlich_coupling": null, "electron_polaron_binding_meV": null, "electron_polaron_mass_m_e": null, "hole_frohlich_coupling": null, "hole_polaron_binding_meV": null, "hole_polaron_mass_m_e": null, "mean_longitudinal_polar_phonon_meV": null}, "structure": {"cell": {"a": 7.425, "c": 17.81}, "sites": [["Ca", "9d", 0.5, 0, 0.5], ["Nb", "3b", 0, 0, 0.5], ["Nb", "9e", 0.5, 0, 0], ["O", "18h", 0.1234, 0.8766, 0.6913], ["O", "18h", 0.1304, 0.8696, 0.4417], ["F", "6c", 0, 0, 0.1379]], "relaxed_in": "r²SCAN", "starting_structure": "a calculated one from the Materials Project"}, "ground_state": {"method": "r²SCAN", "program": "dft", "energy_above_hull_meV_per_atom": 39, "magnetic_order": "none"}, "notes_on_the_results": {"notes": ["A vibration at Γ is imaginary, at 124i cm⁻¹, so the crystal would distort. That vibration's kinetic energy is 61% Nb and 33% O. The model can't be solved with that vibration. ε∞, which doesn't depend on the vibrations, is 4.72.", "The remaining notes are on the crystal's structure and ground state.", "Another structure of this formula, in space group P4_332, lies 17 meV per atom below the crystal."]}, "run_times": {"this_property": ["r²SCAN DFPT Γ-point phonons, permittivity and Born charges with their ground state (21 atoms, 50 k-points, further k-points of its own for the field's response): 5 s on one H100 GPU.", "r²SCAN single point with band energies, 2 runs (21 atoms, 50 k-points): 9 s (bands at 56 k-points) and 23 s (bands at 197 k-points) on 16 vCPUs.", "r²SCAN single point with band energies (21 atoms, 50 k-points, bands at 1 k-point): 14 s on 4 vCPUs (Intel Xeon).", "Together these used 9.5 vCPU-minutes and 5 s of an H100."]}}